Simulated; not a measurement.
{"formula": "YP2", "space_group": "P2_1/c", "property": "optical response and colour of a metal", "method": {"name": "r²SCAN", "program": "dft", "known_error": "In our tests on 21 metals, its reflectance near 633 nm missed the measured one by 4 percentage points in the median, but by 19 to 28 in copper, TiN and AuAl₂, and in an earlier test by 38 in VN."}, "notes": ["The spectrum is that of independent particles, without local fields or spin–orbit coupling. The free electrons' damping isn't calculated, but taken as 0.1 eV. The transitions between bands are smeared by 0.1 eV, and their lifetimes, which would smooth peaks and dips, are left out.", "A reflectance is a flat surface's at normal incidence, and the colour is that of its mirror reflection in daylight. They and ε are means over polarisations. The film is free-standing and has that mean ε, and the sunlight is AM1.5G. The sphere is far smaller than the wavelength, and a value for a range is a mean over photon energy."], "caution": "Some of these results are doubtful; see the notes after them.", "structure": {"cell": {"a": 3.89, "b": 6.443, "c": 9.852, "beta": 105.53}, "sites": [["Y", "4e", 0.0804, 0.1911, 0.3559], ["P", "4e", 0.2943, 0.6215, 0.4541], ["P", "4e", 0.4651, 0.1513, 0.6624]], "relaxed_in": "r²SCAN", "starting_structure": "a guess, made by putting other elements into another crystal's structure, and relaxing or resizing it with learned potentials"}, "values": {"unscreened_plasma_energy_of_free_electrons_eV": null, "polarisation_of_plasmon_and_onset": "none, as they are those of the mean ε", "lowest_plasmon_eV": null, "interband_onset_eV": 0.99, "reflectance_percent": {"450 nm": 42, "550 nm": 41, "633 nm": 43, "650 nm": 43}, "permittivity_at_633_nm": {"ε1": 17, "ε2": 12}, "interband_ε2": {"0.5 eV": 0.0, "0.75 eV": 0.11, "1 eV": 1.0, "1.25 eV": 4.1, "1.5 eV": 8.2, "2 eV": 13, "3 eV": 15, "5 eV": 12}, "colour_CIELAB": {"L*": 70, "a*": 2, "b*": -1, "C*": 3}, "sunlight_absorbed_by_an_opaque_piece_percent": 58, "daylight_through_a_10_nm_film_percent": 32, "width_of_hyperbolic_range_eV": 0.0, "absorption_of_a_small_sphere_in_water_um2_per_um3": {"400 to 700 nm": 6.7, "700 to 1350 nm": 1.3}, "mean_interband_ε2_from_800_to_2500_nm": 2.6}, "ground_state": {"method": "r²SCAN", "program": "dft", "energy_above_hull_meV_per_atom": 55, "magnetic_order": "none"}, "notes_on_the_results": {"notes": ["In this method it is a semimetal, whose few free carriers depend on how the Fermi level is smeared. Their plasma energy comes out about 0.6 eV (0.7 at 50° from a, 0.7 along b and 0.4 at 35° from c), which is too rough to count as a value, and the plasmon gets none either.", "Up to 8 eV, the mean ε₂ of the transitions between bands has a local peak of 19 at 3.8 eV. It first reaches 1 at 0.99 eV.", "At 633 nm, depending on the polarisation, the reflectance runs from 40 to 44%, a contrast of 4 points.", "The absorption of a small sphere of it in water has no strong, clear peak between 0.5 and 5 eV, but rises to 43 μm² per μm³ by 5 eV. The sphere's plasmon needs ε₁ near −3.5 and a small ε₂.", "From 4.35 eV to 5.68 eV, ε₁ is negative for one polarisation and positive for another. But to count as hyperbolic it has to be larger in size than ε₂ in both, and no such range is 0.05 eV wide. Within that stretch it comes nearest at 5.20 eV, where ε is −1.9 + 12i at 33° from a and 1.5 + 10i at 49° from c.", "The remaining notes are on the crystal's structure and ground state.", "Learned potentials relaxed some other structures of this formula and put them higher, and DFT didn't calculate them, so one may still be lower.", "The ground state's bands, in r²SCAN, touch or overlap only slightly, and that functional can close a real gap."]}, "run_times": {"this_property": ["r²SCAN single point with independent-particle optics (12 atoms, 264 k-points, 133 bands, k·p interpolation between the k-points): 32 s on 16 vCPUs (AMD EPYC)."]}}